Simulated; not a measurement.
{"formula": "Cu6GeMoS8", "space_group": "P6_3mc", "property": "band gap under pressure", "method": {"name": "r²SCAN, from cells of slightly less and more volume with the shape and atoms relaxed, at 0 K", "program": "dft", "known_error": "In our tests of r²SCAN on nine mostly stiff crystals without moments, the gap's dE/d ln V was on average 1.0 eV from the measured one and its dE/dP 7 meV per GPa, though a soft crystal's error per GPa can be many times that."}, "notes": ["The remaining notes are on the crystal's structure and ground state.", "r²SCAN puts Cu's and Ag's filled d levels too high, so such a compound's gap is typically 0.6 to 1.1 eV too narrow, and can close."], "caution": "Some of these results are doubtful; see the notes after them.", "values": {"gap_slope_with_pressure_meV_per_GPa": -12.9, "gap_slope_with_log_volume_eV": 0.86, "least_direct_gap_slope_with_log_volume_eV": null, "hydrostatic_bulk_modulus_GPa": 66.6}, "structure": {"cell": {"a": 7.507, "c": 12.339}, "sites": [["Cu", "6c", 0.1621, 0.8379, 0], ["Cu", "6c", 0.4975, 0.5025, 0.2497], ["Ge", "2a", 0, 0, 0.2476], ["Mo", "2b", "1/3", "2/3", 0.8767], ["S", "2a", 0, 0, 0.4295], ["S", "2b", "1/3", "2/3", 0.6942], ["S", "6c", 0.1641, 0.8359, 0.1856], ["S", "6c", 0.497, 0.503, 0.9367]], "relaxed_in": "r²SCAN", "starting_structure": "a guess, made by putting other elements into another crystal's structure, and relaxing or resizing it with learned potentials"}, "ground_state": {"method": "r²SCAN", "program": "dft", "energy_above_hull_meV_per_atom": 0, "band_gap_eV": 1.06, "magnetic_order": "none"}, "notes_on_the_results": {"notes": ["With 2% less and more volume (steps of 0.02 in ln V), and the shape and atoms relaxed, the pressure changes by +1.40 and −1.27 GPa, which is a bulk modulus of 66.6 GPa. Each 1% of volume changes a by 0.35% and c by 0.30%.", "The r²SCAN gap changes by −18 meV when squeezed and by +16 meV when stretched, so dE/d ln V is 0.86 eV and dE/dP is −12.9 meV per GPa.", "The least direct gap is given no slope, since the cell folds the bands of a smaller one.", "A slope of under 1 eV in the volume is within the method's error, so even its sign is unsure."]}, "run_times": {"this_property": ["r²SCAN relaxation in a fixed cell, 5 runs (32 atoms, 75 k-points): from 17 s (1 step) to 1.8 min (5 steps) on 16 vCPUs, summing to 3.6 min.", "r²SCAN single point with band energies, 3 runs (32 atoms, 18 k-points, bands at 27 k-points): 24 to 46 s each on 16 vCPUs, summing to 1.8 min.", "Together these used 86 vCPU-minutes."]}}